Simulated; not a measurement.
{"material": "amorphous SiO₂/largely crystalline HfO₂ with an oxide layer of 75% Rb and 25% U", "family": "dipole layers between amorphous silica and largely crystalline hafnia", "design": {"dopant": "Rb", "codopant": "U", "share": 25}, "added_cations_1e14_per_cm2": {"Rb": 5.44, "U": 1.81}, "method": "Learned potentials made this structure. NEP89 quenched the two films, and PET-MAD relaxed them, and then, with every mass set to 25 u, melted the middle of the stack at 5000 K, held it at 3200 K for 4.5 ps, cooled it to 1400 K in 9 ps and then to 100 K, and relaxed it. r²SCAN at 500 eV (PAW, Γ point, dipole correction) then relaxed it for up to 12 steps, towards 0.12 eV/Å. Atoms tagged 0 stayed where the potentials put them, and those tagged 2 moved as one body. The undoped stacks' and crystalline oxides' values were calculated beforehand in the DFT code, with the same PAW files. A threshold shift is the vacuum step of a blank, which is the same stack with a layer of HfO₂, less this stack's.", "check_against_measurements": "This method missed its check: for six elements, differences between mean shifts were 0.32 V off, where 0.25 was allowed and predicting no change gives 0.44. That supports a large change's direction, and not its size. The other quantities are unchecked. No measured shift was compared for Rb. No measured shift was compared for U.", "limits": "There is no silicon channel, gate metal or fixed charge, and the layer was put at the interface by hand. The potentials have no explicit long-range electrostatics. PET-MAD's energies favour large dipoles more than r²SCAN's do, so it probably exaggerates differences between layers. The slab's free faces can set its gap. The melt's height is fixed by an assumed volume for each oxide, which the added thickness mostly repeats.", "note": "This is one small glass. Its step scatters from glass to glass by 0.6 to 1.2 V, depending on the layer, so only the mean of many is a prediction. A state's shares are as the DFT code divides it among the atoms, and another division would give other shares.", "zero_of_the_shifts": "The blank only adds HfO₂ to HfO₂, which should shift nothing, yet its vacuum step lies 0.26 ± 0.05 V from that of the stack with no layer, for an unknown cause. So the zero of these shifts is unsure by about that much, and those from the blank were mostly more negative than the measured ones.", "threshold_shift_of_all_cells_V": {"mean": -1.321, "standard_error": 0.109, "cells": 113, "mean_from_the_stack_with_no_layer": -1.048}, "r2SCAN": {"vacuum_step_hafnia_less_silica_eV": 0.181, "slab_gap_eV": 1.66, "highest_filled_state_shares": {"O": 0.95, "Si": 0.0, "Hf": 0.05, "Rb": 0.0, "U": 0.0}, "lowest_empty_state_shares": {"O": 0.1, "Si": 0.0, "Hf": 0.0, "Rb": 0.0, "U": 0.89}, "threshold_shift_V": -2.003, "largest_force_left_eV_per_angstrom": 0.119, "dopants": {"Rb": {"effective_coordination_number": 6.87, "oxygen_bond_angstrom": 2.957, "share_of_its_oxygens_on_Si": 0.53, "share_of_its_oxygens_on_Hf": 0.4}, "U": {"effective_coordination_number": 4.45, "oxygen_bond_angstrom": 2.013, "share_of_its_oxygens_on_Si": 0.0, "share_of_its_oxygens_on_Hf": 0.67}}, "Si_O_Si_bridges": 46, "oxygens_on_one_Si": 4, "O_O_bonds": 0}, "structure_from_the_learned_potentials": {"cell_angstrom": [10.5, 10.5, 30.0], "elements": "O O Si O O O O O O Si Si Si Si O O Si O Si O O O Si Si O O Si O O Si O O O O Si O Si Si O O Si O O O O O O O O Si O O O Si O O O O Si Si Si Si O Si Si O O O O O Si O O Hf O O Hf O Hf Hf O O O Hf Hf O O Hf O Hf O Hf O O O Hf O Hf O O O O O Hf O O O O O O O O O O O O O O O O Hf O O Hf Hf O O O Hf O O Hf Hf O O O Hf O O Hf Hf O Hf Hf Hf O O Rb Rb O Rb O Rb U O U O O Rb O O Rb", "tags": "11001001010010001110111011101010100111100110100101100101011000010011101021212121212121112222221211111221222211121111211111121122221122221221212211111111111111111", "positions_angstrom": [[2.145, 3.876, 14.975], [4.276, 8.676, 10.014], [0.344, 5.976, 6.374], [9.718, 9.804, 5.562], [4.515, 2.265, 10.487], [4.152, 6.838, 8.061], [7.251, 0.693, 5.447], [9.654, 4.711, 11.174], [0.529, 8.757, 7.681], [6.755, 10.05, 11.573], [0.458, 9.596, 9.053], [3.5, 6.407, 6.634], [5.781, 5.218, 12.024], [6.832, 5.11, 6.924], [0.654, 3.058, 8.105], [5.507, 4.121, 6.792], [6.784, 10.289, 9.956], [9.538, 8.727, 11.447], [7.909, 5.599, 9.305], [6.113, 8.684, 8.066], [3.013, 2.692, 12.637], [5.392, 3.456, 9.869], [8.515, 5.815, 10.792], [4.323, 5.068, 6.177], [0.225, 8.812, 12.444], [3.015, 9.24, 10.896], [5.999, 3.733, 12.775], [5.189, 3.599, 8.3], [0.674, 2.078, 9.39], [5.562, 2.706, 5.92], [7.277, 5.762, 11.807], [8.28, 10.356, 7.65], [6.496, 1.056, 12.224], [6.818, 10.139, 8.333], [4.544, 0.043, 5.53], [3.148, 1.892, 11.242], [1.821, 2.724, 13.859], [5.652, 9.048, 12.207], [9.668, 9.435, 9.965], [5.759, 1.071, 6.084], [3.595, 9.379, 7.681], [4.95, 6.388, 12.747], [6.891, 3.046, 10.407], [9.48, 6.137, 7.304], [0.5, 3.213, 12.903], [8.721, 3.647, 7.654], [3.735, 7.748, 5.672], [1.723, 9.037, 9.95], [0.486, 8.895, 6.047], [10.026, 2.243, 10.527], [9.267, 7.19, 10.95], [1.92, 6.02, 6.852], [4.563, 8.34, 8.485], [8.45, 2.764, 12.542], [1.916, 9.595, 5.602], [5.007, 4.861, 10.624], [0.292, 7.362, 5.478], [4.611, 8.026, 12.983], [6.929, 2.595, 11.986], [8.717, 0.44, 6.178], [3.476, 9.358, 6.052], [0.119, 4.393, 5.895], [10.071, 3.192, 6.889], [9.833, 3.229, 11.811], [9.642, 1.796, 6.177], [0.574, 0.648, 8.677], [3.15, 8.248, 12.178], [2.029, 2.397, 10.185], [1.696, 1.279, 14.435], [8.234, 5.179, 7.791], [8.176, 9.449, 12.024], [5.866, 0.78, 7.68], [6.6, 5.904, 23.027], [10.047, 5.578, 20.94], [4.852, 7.017, 22.736], [6.382, 6.867, 19.11], [6.599, 4.53, 24.499], [4.91, 4.163, 20.426], [1.353, 3.24, 24.127], [7.936, 7.963, 19.803], [3.102, 4.531, 24.498], [6.772, 0.368, 20.845], [8.352, 8.49, 24.123], [2.959, 1.818, 19.348], [1.354, 9.745, 22.54], [10.196, 3.164, 20.027], [8.397, 4.223, 20.25], [9.766, 7.835, 17.654], [3.1, 5.904, 23.024], [3.101, 9.78, 24.499], [10.102, 0.657, 23.023], [10.101, 4.533, 24.499], [3.102, 2.09, 24.553], [6.602, 7.34, 24.552], [8.475, 9.711, 20.533], [1.353, 4.494, 22.543], [10.075, 7.041, 19.496], [8.119, 2.808, 18.624], [0.106, 5.886, 15.912], [10.37, 3.283, 16.993], [4.986, 5.305, 18.79], [8.35, 4.495, 22.544], [8.352, 3.24, 24.126], [10.096, 0.484, 20.915], [10.102, 2.092, 24.551], [3.101, 7.339, 24.549], [4.852, 1.768, 22.736], [10.102, 7.343, 24.55], [6.199, 0.488, 17.502], [0.99, 5.674, 18.842], [6.988, 7.526, 17.204], [8.35, 9.744, 22.539], [4.828, 2.359, 19.0], [7.77, 5.574, 15.3], [2.941, 0.397, 20.801], [1.214, 0.737, 18.78], [8.351, 7.019, 22.735], [3.071, 5.697, 20.715], [6.571, 5.674, 20.836], [6.688, 1.524, 19.233], [10.186, 8.504, 20.798], [6.661, 3.144, 20.619], [1.422, 4.581, 16.78], [6.601, 0.654, 23.026], [8.431, 0.21, 18.787], [9.264, 0.803, 16.567], [10.101, 9.783, 24.492], [1.353, 8.49, 24.123], [4.851, 9.742, 22.542], [1.353, 1.771, 22.736], [9.957, 1.831, 18.223], [1.325, 4.335, 20.349], [4.852, 4.492, 22.541], [6.602, 2.09, 24.552], [6.602, 9.781, 24.498], [4.852, 8.488, 24.125], [3.025, 3.139, 20.807], [8.351, 1.771, 22.735], [3.101, 0.654, 23.027], [1.25, 9.845, 20.389], [1.351, 7.02, 22.734], [3.113, 6.758, 18.917], [10.1, 5.905, 23.027], [4.852, 3.239, 24.125], [8.46, 5.631, 18.74], [2.808, 6.078, 17.082], [4.35, 0.558, 14.771], [1.531, 8.308, 14.857], [4.423, 8.298, 14.503], [4.976, 5.794, 15.625], [1.703, 8.175, 19.318], [9.76, 0.408, 13.884], [8.784, 6.606, 16.466], [4.729, 7.908, 19.094], [7.686, 9.905, 16.616], [3.137, 0.277, 11.385], [2.086, 3.42, 18.47], [7.8, 2.922, 15.566], [7.059, 0.189, 15.013], [8.735, 8.62, 15.46], [1.842, 5.989, 10.905]]}, "structure_after_r2SCAN": {"cell_angstrom": [10.5, 10.5, 30.0], "elements": "O O Si O O O O O O Si Si Si Si O O Si O Si O O O Si Si O O Si O O Si O O O O Si O Si Si O O Si O O O O O O O O Si O O O Si O O O O Si Si Si Si O Si Si O O O O O Si O O Hf O O Hf O Hf Hf O O O Hf Hf O O Hf O Hf O Hf O O O Hf O Hf O O O O O Hf O O O O O O O O O O O O O O O O Hf O O Hf Hf O O O Hf O O Hf Hf O O O Hf O O Hf Hf O Hf Hf Hf O O Rb Rb O Rb O Rb U O U O O Rb O O Rb", "tags": "11001001010010001110111011101010100111100110100101100101011000010011101021212121212121112222221211111221222211121111211111121122221122221221212211111111111111111", "positions_angstrom": [[2.028, 3.924, 14.869], [4.292, 8.701, 10.008], [0.344, 5.976, 6.374], [9.718, 9.804, 5.562], [4.47, 2.288, 10.494], [4.152, 6.838, 8.061], [7.251, 0.693, 5.447], [9.627, 4.707, 11.253], [0.529, 8.757, 7.681], [6.713, 10.031, 11.571], [0.458, 9.596, 9.053], [3.5, 6.407, 6.634], [5.753, 5.221, 12.025], [6.832, 5.11, 6.924], [0.654, 3.058, 8.105], [5.507, 4.121, 6.792], [6.768, 10.279, 9.955], [9.515, 8.73, 11.451], [7.94, 5.594, 9.315], [6.113, 8.684, 8.066], [2.967, 2.608, 12.668], [5.352, 3.472, 9.871], [8.505, 5.809, 10.816], [4.323, 5.068, 6.177], [0.187, 8.84, 12.474], [3.014, 9.203, 10.891], [5.959, 3.719, 12.756], [5.189, 3.599, 8.3], [0.656, 2.077, 9.383], [5.562, 2.706, 5.92], [7.251, 5.754, 11.81], [8.28, 10.356, 7.65], [6.426, 1.041, 12.197], [6.818, 10.139, 8.333], [4.544, 0.043, 5.53], [3.125, 1.85, 11.249], [1.774, 2.66, 13.862], [5.624, 9.03, 12.237], [9.664, 9.405, 9.96], [5.759, 1.071, 6.084], [3.595, 9.379, 7.681], [4.94, 6.377, 12.79], [6.851, 3.029, 10.384], [9.48, 6.137, 7.304], [0.426, 3.064, 12.903], [8.721, 3.647, 7.654], [3.735, 7.748, 5.672], [1.72, 9.084, 9.952], [0.486, 8.895, 6.047], [9.962, 2.253, 10.47], [9.252, 7.178, 11.03], [1.92, 6.02, 6.852], [4.563, 8.34, 8.485], [8.394, 2.715, 12.502], [1.916, 9.595, 5.602], [5.011, 4.883, 10.615], [0.292, 7.362, 5.478], [4.56, 8.009, 13.0], [6.868, 2.576, 11.954], [8.717, 0.44, 6.178], [3.476, 9.358, 6.052], [0.119, 4.393, 5.895], [10.071, 3.192, 6.889], [9.782, 3.189, 11.783], [9.642, 1.796, 6.177], [0.574, 0.648, 8.677], [3.132, 8.2, 12.156], [1.982, 2.326, 10.225], [1.688, 1.262, 14.56], [8.234, 5.179, 7.791], [8.147, 9.455, 12.006], [5.866, 0.78, 7.68], [6.412, 5.9, 22.82], [9.851, 5.591, 20.723], [4.663, 7.013, 22.529], [6.19, 6.878, 18.907], [6.41, 4.527, 24.292], [4.721, 4.162, 20.239], [1.164, 3.236, 23.92], [7.726, 8.004, 19.56], [2.914, 4.527, 24.291], [6.589, 0.377, 20.63], [8.163, 8.486, 23.916], [2.789, 1.817, 19.175], [1.165, 9.742, 22.333], [10.021, 3.168, 19.854], [8.204, 4.241, 20.056], [9.578, 7.879, 17.434], [2.912, 5.9, 22.817], [2.912, 9.777, 24.292], [9.913, 0.653, 22.816], [9.913, 4.53, 24.292], [2.913, 2.086, 24.346], [6.413, 7.336, 24.345], [8.284, 9.717, 20.343], [1.164, 4.491, 22.336], [9.887, 7.049, 19.278], [7.953, 2.824, 18.436], [-0.088, 5.871, 15.686], [10.209, 3.258, 16.839], [4.783, 5.317, 18.596], [8.161, 4.491, 22.337], [8.163, 3.236, 23.919], [9.918, 0.488, 20.677], [9.913, 2.088, 24.344], [2.912, 7.336, 24.342], [4.663, 1.765, 22.529], [9.913, 7.339, 24.344], [6.078, 0.496, 17.284], [0.798, 5.674, 18.634], [6.797, 7.486, 16.99], [8.161, 9.741, 22.332], [4.644, 2.364, 18.805], [7.597, 5.551, 15.096], [2.758, 0.396, 20.604], [1.074, 0.718, 18.568], [8.162, 7.016, 22.528], [2.874, 5.699, 20.516], [6.405, 5.672, 20.611], [6.511, 1.544, 19.033], [9.996, 8.503, 20.577], [6.473, 3.15, 20.419], [1.227, 4.606, 16.663], [6.412, 0.65, 22.819], [8.265, 0.251, 18.601], [9.257, 0.682, 16.439], [9.912, 9.779, 24.285], [1.164, 8.486, 23.916], [4.662, 9.738, 22.335], [1.164, 1.768, 22.529], [9.816, 1.828, 18.116], [1.149, 4.345, 20.174], [4.664, 4.489, 22.334], [6.414, 2.086, 24.345], [6.413, 9.777, 24.291], [4.663, 8.484, 23.918], [2.847, 3.136, 20.628], [8.162, 1.767, 22.528], [2.912, 0.65, 22.82], [1.072, 9.837, 20.201], [1.162, 7.016, 22.527], [2.948, 6.763, 18.732], [9.912, 5.902, 22.82], [4.664, 3.235, 23.918], [8.288, 5.649, 18.515], [2.599, 6.14, 16.887], [4.398, 0.584, 14.596], [1.48, 8.975, 15.705], [4.325, 8.306, 14.513], [4.814, 5.692, 15.556], [1.526, 8.191, 19.078], [9.74, 0.44, 13.779], [8.586, 6.603, 16.26], [4.547, 7.931, 18.888], [7.613, 9.902, 16.485], [3.17, 0.239, 11.418], [1.914, 3.438, 18.306], [7.828, 2.93, 15.399], [7.072, 0.255, 14.896], [8.496, 8.564, 15.245], [1.14, 6.265, 12.937]]}, "run_times": ["melt and quench of 2 cells with the learned potential PET-MAD, 64 runs (161 atoms): 2,244 to 7,553 s each on 4 vCPUs (AMD EPYC, Intel Xeon).", "r²SCAN relaxation, 122 runs (161 atoms): 326 to 2,683 s each on 16 vCPUs (AMD EPYC, Intel Xeon).", "HSE06 single point, 2 runs (161 atoms): 611 to 837 s each on 16 vCPUs (AMD EPYC)."]}